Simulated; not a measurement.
{"material": "amorphous Ge₀.₉Zr₀.₁O₂ on monolayer WSe₂", "family": "amorphous insulators on monolayer channels", "design": {"channel": "WSe2", "host": "Ge", "guest": "Zr", "share": 0.1, "nitrogen": 0}, "what": "one periodic stack of amorphous Ge₀.₉Zr₀.₁O₂ and monolayer WSe₂, with two interfaces", "formula": "W12Zr4Ge40H8O92Se24", "method": "A stack is periodic, with one perfect trigonal prismatic sheet of 12 formula units between the two faces of a film of the insulator. The film was melted and quenched alone by the learned potential PET-MAD, with every mass set to 25 u, and four hydrogens on each face, which extra anions balance (two H₂O in an oxide). Restraints kept it within 21 Å, the anions apart, and each hydrogen on an anion near its face. That potential, with D3's dispersion, laid the sheet on the film and set the stack's height. Then r²SCAN+rVV10 relaxed its atoms for up to about eight steps at Γ, and r²SCAN at one other k-point lined up the sheet and the film's middle by the potentials at their atoms. The insulator's edges are medians over 6 cells of the glass alone, which PET-MAD quenched and r²SCAN relaxed. They are from PBE0 with 1/ε∞ of exact exchange, in one snapshot of PET-MAD's zero-point and 300 K vibrations. The sheet is cut from the 2H crystal, as r²SCAN+rVV10 relaxes that. Its edges are the free sheet's in HSE06, each moved as spin–orbit coupling moves r²SCAN's. The code is our DFT code, but for the crystal, the spin–orbit shifts and the glass's ε∞, which are VASP's.", "check_against_measurements": {"summary": "This method failed its check, against 20 barriers for holes by photoemission on MoS₂ and WS₂ of one or more layers. A change of insulator was 1.31 eV off (root mean square), where 0.5 was allowed and predicting no change gives 1.28. The values were 1.0 eV off, and the worst, one each of TiO₂ and ZnO, 2.5 eV. Three changes of channel on silica were 0.95 eV off, against 0.57. Six conduction edges by internal photoemission were from 0.4 eV too low to 1.4 eV too high. These figures are from before hydrogen was tethered to the anions in the melt. The channel's gap, which the barrier for electrons subtracts, is unchecked, as are the density, the permittivity and the bonds.", "properties": {}}, "caveats": ["The barriers rest on the dipoles of the film's faces, which the potential and the assumed amount of hydrogen set, and the standard errors leave that out. The potential feels no long-range field, and nothing keeps a film unpolarised. So a stack's barriers are for the film's middle, between faces whose own can differ by 2 eV. An insulator that is grown on a sheet may meet it quite differently, and its screening of the sheet's gap isn't included.", "A stack has a gap if r²SCAN gives it over 0.3 eV at its one k-point. The others are averaged in, and the mean is unsound if they are the majority.", "By our own rule, a cell is partly crystallised if its cations' strongest Bragg peak is over half a perfect crystal's. Glassy ones have 0.15 to 0.4 of it, and some lie between.", "The hybrid's gaps of these glasses can miss those of real films by about 2 eV either way. Silica's is 9.9 eV against a measured 8.9 (Afanas'ev and Stesmans, 2000).", "The quick quench leaves defects in some films, such as molecules of water, or silicon with under four anions."], "this_stack": {"electron_barrier_ev": 0.049, "hole_barrier_ev": 4.714, "r2scan_gap_at_one_k_point_ev": 1.524}, "mean_of_all_stacks": {"electron_barrier_ev": 0.016, "hole_barrier_ev": 4.746, "percent_with_a_gap": 100.0}, "partly_crystallised": false, "strongest_bragg_peak_of_the_cations": 0.219, "closest_pair_across_without_hydrogen": {"atoms": "Se–O", "angstrom": 3.13}, "hydrogens_on_no_anion": 0, "quench_ps": 15.0, "structure_from_learned_potential": {"lattice_angstrom": [[11.424, 0.0, 0.0], [-5.712, 9.894, 0.0], [0.0, 0.0, 28.109]], "sites_fractional": [["W", 0.1524, 0.6571, 0.0559], ["Se", 0.8194, 0.3248, 0.9959], ["Se", 0.8186, 0.3227, 0.1137], ["W", 0.3194, 0.9905, 0.0557], ["Se", 0.9849, 0.6576, 0.9976], ["Se", 0.9858, 0.6573, 0.1152], ["W", 0.1531, 0.1568, 0.0554], ["Se", 0.8201, 0.8231, 0.9958], ["Se", 0.8188, 0.8249, 0.1148], ["W", 0.3205, 0.4907, 0.0553], ["Se", 0.9876, 0.1576, 0.9957], ["Se", 0.9858, 0.1571, 0.1135], ["W", 0.4864, 0.823, 0.0549], ["Se", 0.1535, 0.4911, 0.9964], ["Se", 0.1523, 0.4894, 0.1144], ["W", 0.4866, 0.3238, 0.0557], ["Se", 0.1526, 0.9898, 0.9966], ["Se", 0.1527, 0.991, 0.115], ["W", 0.6531, 0.6574, 0.0553], ["Se", 0.3203, 0.3233, 0.9967], ["Se", 0.3193, 0.3236, 0.1145], ["W", 0.8202, 0.99, 0.0546], ["Se", 0.4863, 0.6564, 0.9958], ["Se", 0.4863, 0.6574, 0.1145], ["W", 0.6523, 0.1571, 0.0548], ["Se", 0.3185, 0.8233, 0.9967], ["Se", 0.3204, 0.8239, 0.1146], ["W", 0.8186, 0.4906, 0.0558], ["Se", 0.4849, 0.1568, 0.9961], ["Se", 0.487, 0.1569, 0.1146], ["W", 0.9853, 0.824, 0.0561], ["Se", 0.6529, 0.4904, 0.9963], ["Se", 0.6526, 0.4911, 0.1149], ["W", 0.9859, 0.3238, 0.0549], ["Se", 0.6528, 0.9903, 0.9956], ["Se", 0.654, 0.9903, 0.1132], ["O", 0.6126, 0.8317, 0.7084], ["O", 0.892, 0.8083, 0.3888], ["Ge", 0.9702, 0.1929, 0.5273], ["Ge", 0.6687, 0.8749, 0.8197], ["O", 0.0054, 0.8347, 0.6318], ["O", 0.5974, 0.6339, 0.5349], ["O", 0.2383, 0.4135, 0.3872], ["O", 0.0967, 0.5507, 0.3469], ["O", 0.8654, 0.8696, 0.5567], ["Ge", 0.8124, 0.1127, 0.2276], ["O", 0.3733, 0.0293, 0.7952], ["O", 0.7978, 0.3614, 0.569], ["O", 0.7745, 0.8441, 0.2917], ["O", 0.2927, 0.4093, 0.8938], ["Ge", 0.253, 0.8995, 0.5127], ["O", 0.3406, 0.7001, 0.8824], ["O", 0.8371, 0.5781, 0.6882], ["Ge", 0.4613, 0.9593, 0.7659], ["O", 0.5156, 0.5384, 0.7169], ["O", 0.67, 0.7331, 0.6286], ["O", 0.6493, 0.085, 0.2158], ["O", 0.3505, 0.2086, 0.8614], ["O", 0.0797, 0.6475, 0.9005], ["O", 0.3314, 0.6043, 0.6698], ["O", 0.594, 0.9701, 0.8015], ["Ge", 0.922, 0.1811, 0.6687], ["O", 0.6268, 0.7726, 0.3723], ["O", 0.5509, 0.9039, 0.3069], ["O", 0.0463, 0.3674, 0.5396], ["Ge", 0.9506, 0.7552, 0.6853], ["O", 0.5189, 0.0622, 0.7157], ["Ge", 0.9218, 0.6736, 0.3762], ["Ge", 0.0449, 0.7099, 0.7781], ["O", 0.1311, 0.1567, 0.2198], ["O", 0.2635, 0.1058, 0.6], ["O", 0.57, 0.0909, 0.5768], ["O", 0.3731, 0.7993, 0.7389], ["O", 0.238, 0.2214, 0.3151], ["O", 0.2253, 0.3373, 0.72], ["O", 0.3093, 0.8829, 0.5684], ["O", 0.9399, 0.5347, 0.7743], ["Ge", 0.4132, 0.2504, 0.61], ["O", 0.4155, 0.435, 0.8036], ["Ge", 0.563, 0.101, 0.4007], ["O", 0.2707, 0.8066, 0.3007], ["Ge", 0.7902, 0.494, 0.7432], ["Ge", 0.5623, 0.5598, 0.7773], ["Ge", 0.3858, 0.3757, 0.7019], ["O", 0.7903, 0.2111, 0.6504], ["O", 0.7825, 0.0358, 0.3755], ["O", 0.1018, 0.4942, 0.4442], ["Ge", 0.4443, 0.7687, 0.688], ["O", 0.3738, 0.3698, 0.6388], ["Zr", 0.6195, 0.4343, 0.4291], ["O", 0.7604, 0.8959, 0.4593], ["Ge", 0.0008, 0.3995, 0.257], ["O", 0.1377, 0.2588, 0.815], ["Ge", 0.7026, 0.914, 0.3271], ["Zr", 0.4435, 0.595, 0.4039], ["O", 0.7115, 0.4366, 0.4883], ["O", 0.9267, 0.2848, 0.2102], ["O", 0.512, 0.2178, 0.4166], ["Ge", 0.297, 0.3227, 0.8432], ["Ge", 0.0931, 0.6343, 0.4637], ["O", 0.6649, 0.1918, 0.3531], ["Zr", 0.063, 0.9719, 0.5774], ["Ge", 0.0965, 0.2138, 0.7549], ["O", 0.7016, 0.3222, 0.7327], ["O", 0.9509, 0.2068, 0.7306], ["O", 0.4738, 0.877, 0.6404], ["Ge", 0.363, 0.1854, 0.4531], ["Ge", 0.6849, 0.433, 0.5488], ["O", 0.9914, 0.5824, 0.5152], ["O", 0.8134, 0.1173, 0.5564], ["O", 0.3643, 0.6849, 0.3671], ["Ge", 0.8234, 0.224, 0.3352], ["O", 0.3604, 0.0561, 0.4854], ["Ge", 0.4699, 0.9134, 0.5815], ["O", 0.8455, 0.9592, 0.8138], ["O", 0.9372, 0.7682, 0.7992], ["O", 0.0772, 0.575, 0.2479], ["O", 0.6954, 0.5299, 0.784], ["O", 0.1113, 0.9905, 0.8439], ["Ge", 0.2929, 0.2944, 0.3702], ["O", 0.8683, 0.3611, 0.2965], ["Ge", 0.5451, 0.2224, 0.706], ["O", 0.9498, 0.282, 0.3789], ["Ge", 0.7857, 0.0522, 0.4391], ["O", 0.0667, 0.2843, 0.6366], ["O", 0.991, 0.708, 0.3188], ["Zr", 0.2152, 0.4738, 0.6207], ["O", 0.043, 0.7047, 0.4195], ["Ge", 0.9845, 0.9387, 0.7998], ["O", 0.6323, 0.6193, 0.4354], ["O", 0.544, 0.2527, 0.6452], ["Ge", 0.0949, 0.4364, 0.3868], ["O", 0.3285, 0.5526, 0.5643], ["O", 0.0895, 0.7854, 0.7216], ["O", 0.868, 0.0066, 0.212], ["Ge", 0.206, 0.2826, 0.2619], ["O", 0.5144, 0.3261, 0.5596], ["O", 0.4345, 0.3521, 0.4688], ["Ge", 0.7384, 0.1871, 0.5912], ["O", 0.7746, 0.5845, 0.5793], ["Ge", 0.7487, 0.8505, 0.6742], ["O", 0.6507, 0.0821, 0.4486], ["O", 0.8447, 0.8105, 0.7124], ["O", 0.8097, 0.0991, 0.2933], ["O", 0.4177, 0.2536, 0.7272], ["O", 0.251, 0.7697, 0.4788], ["Ge", 0.7353, 0.717, 0.5738], ["Ge", 0.2294, 0.7607, 0.8716], ["Ge", 0.4008, 0.835, 0.3402], ["O", 0.7793, 0.5177, 0.3849], ["O", 0.9327, 0.1745, 0.4657], ["O", 0.189, 0.7537, 0.8112], ["Ge", 0.7463, 0.782, 0.4158], ["O", 0.2403, 0.1567, 0.4092], ["O", 0.8643, 0.0122, 0.652], ["O", 0.462, 0.4276, 0.3755], ["O", 0.4126, 0.6323, 0.4679], ["O", 0.1162, 0.3602, 0.2838], ["Ge", 0.2831, 0.0388, 0.8443], ["Ge", 0.9852, 0.4728, 0.559], ["O", 0.4186, 0.9535, 0.3837], ["O", 0.2962, 0.9323, 0.8876], ["O", 0.5855, 0.709, 0.8011], ["O", 0.5232, 0.8323, 0.5418], ["Ge", 0.4605, 0.6606, 0.5277], ["O", 0.3595, 0.4085, 0.238], ["O", 0.6281, 0.8536, 0.8815], ["O", 0.1004, 0.8887, 0.5223], ["O", 0.0762, 0.1379, 0.545], ["O", 0.0691, 0.0476, 0.7516], ["Ge", 0.1103, 0.6628, 0.3026], ["O", 0.0808, 0.5394, 0.6094], ["H", 0.3657, 0.385, 0.2054], ["H", 0.0291, 0.0962, 0.2194], ["H", 0.8154, 0.8986, 0.2624], ["H", 0.5894, 0.0259, 0.2404], ["H", 0.3069, 0.4978, 0.8851], ["H", 0.4378, 0.765, 0.8821], ["H", 0.6665, 0.939, 0.8979], ["H", 0.0921, 0.5823, 0.9184]]}, "structure_after_r2scan": {"lattice_angstrom": [[11.424, 0.0, 0.0], [-5.712, 9.894, 0.0], [0.0, 0.0, 28.109]], "sites_fractional": [["W", 0.0948, 0.6281, 0.053], ["Se", 0.7612, 0.2951, 0.9932], ["Se", 0.7623, 0.2942, 0.1122], ["W", 0.262, 0.9622, 0.0532], ["Se", 0.9267, 0.6278, 0.9941], ["Se", 0.9285, 0.6279, 0.1127], ["W", 0.0953, 0.1276, 0.053], ["Se", 0.7627, 0.7942, 0.9933], ["Se", 0.7618, 0.7954, 0.1125], ["W", 0.2626, 0.4615, 0.0524], ["Se", 0.9293, 0.1279, 0.9931], ["Se", 0.928, 0.1286, 0.1114], ["W", 0.4285, 0.7935, 0.0525], ["Se", 0.0959, 0.4621, 0.993], ["Se", 0.0954, 0.4611, 0.1118], ["W", 0.4288, 0.2945, 0.0531], ["Se", 0.0953, 0.9612, 0.9935], ["Se", 0.0953, 0.9618, 0.1129], ["W", 0.5956, 0.6282, 0.0528], ["Se", 0.2619, 0.2931, 0.9937], ["Se", 0.262, 0.2953, 0.1123], ["W", 0.7622, 0.9609, 0.0524], ["Se", 0.4295, 0.6276, 0.9931], ["Se", 0.4284, 0.6276, 0.1121], ["W", 0.5952, 0.1282, 0.0528], ["Se", 0.2621, 0.7956, 0.9941], ["Se", 0.2623, 0.7945, 0.1122], ["W", 0.7614, 0.4609, 0.0532], ["Se", 0.4283, 0.1284, 0.9936], ["Se", 0.4293, 0.1282, 0.1126], ["W", 0.9287, 0.7951, 0.0533], ["Se", 0.595, 0.4609, 0.9935], ["Se", 0.5951, 0.4617, 0.1126], ["W", 0.9285, 0.2951, 0.0522], ["Se", 0.5951, 0.9615, 0.9932], ["Se", 0.5948, 0.9598, 0.1114], ["O", 0.6271, 0.8377, 0.7091], ["O", 0.9027, 0.8129, 0.3904], ["Ge", 0.985, 0.1985, 0.5273], ["Ge", 0.6828, 0.8822, 0.8211], ["O", 0.0225, 0.8472, 0.6333], ["O", 0.6147, 0.641, 0.5352], ["O", 0.2487, 0.4173, 0.3891], ["O", 0.1045, 0.5605, 0.3504], ["O", 0.8816, 0.8788, 0.5574], ["Ge", 0.8262, 0.1153, 0.2274], ["O", 0.3927, 0.0438, 0.7947], ["O", 0.8143, 0.3685, 0.5688], ["O", 0.7934, 0.8512, 0.2948], ["O", 0.3218, 0.4288, 0.892], ["Ge", 0.2669, 0.905, 0.514], ["O", 0.3464, 0.7084, 0.8833], ["O", 0.8559, 0.5899, 0.6883], ["Ge", 0.4762, 0.968, 0.7669], ["O", 0.5378, 0.5477, 0.7152], ["O", 0.6861, 0.7403, 0.6289], ["O", 0.6689, 0.0955, 0.2121], ["O", 0.3702, 0.2237, 0.8589], ["O", 0.077, 0.6687, 0.8943], ["O", 0.3477, 0.6124, 0.671], ["O", 0.6095, 0.9772, 0.8014], ["Ge", 0.9372, 0.1888, 0.6685], ["O", 0.6378, 0.7764, 0.3733], ["O", 0.5618, 0.9031, 0.3079], ["O", 0.0611, 0.3733, 0.5376], ["Ge", 0.9683, 0.7672, 0.6868], ["O", 0.5411, 0.0715, 0.7168], ["Ge", 0.9363, 0.6809, 0.3771], ["Ge", 0.0634, 0.7229, 0.7796], ["O", 0.1437, 0.162, 0.2224], ["O", 0.2826, 0.1145, 0.599], ["O", 0.5854, 0.0957, 0.5759], ["O", 0.3872, 0.8089, 0.739], ["O", 0.2421, 0.2223, 0.3181], ["O", 0.2416, 0.3431, 0.7165], ["O", 0.3239, 0.886, 0.5693], ["O", 0.9593, 0.5476, 0.7744], ["Ge", 0.433, 0.2578, 0.6102], ["O", 0.4292, 0.4406, 0.7979], ["Ge", 0.5752, 0.105, 0.4021], ["O", 0.2838, 0.8092, 0.3018], ["Ge", 0.8094, 0.5054, 0.7434], ["Ge", 0.5812, 0.5708, 0.7763], ["Ge", 0.4062, 0.3843, 0.7025], ["O", 0.8062, 0.2204, 0.6503], ["O", 0.7917, 0.0404, 0.3769], ["O", 0.1135, 0.4998, 0.4448], ["Ge", 0.4597, 0.7775, 0.689], ["O", 0.3942, 0.3769, 0.639], ["Zr", 0.6328, 0.4378, 0.4282], ["O", 0.7676, 0.8971, 0.4605], ["Ge", 0.0105, 0.4031, 0.2576], ["O", 0.1571, 0.2747, 0.8136], ["Ge", 0.716, 0.9196, 0.3278], ["Zr", 0.4541, 0.5979, 0.4052], ["O", 0.7289, 0.4443, 0.4876], ["O", 0.9393, 0.2879, 0.2113], ["O", 0.5221, 0.2203, 0.4185], ["Ge", 0.3174, 0.3383, 0.8418], ["Ge", 0.1074, 0.6407, 0.4642], ["O", 0.6791, 0.2027, 0.3561], ["Zr", 0.0797, 0.9813, 0.5784], ["Ge", 0.1147, 0.2253, 0.7543], ["O", 0.7225, 0.3341, 0.7317], ["O", 0.9699, 0.2209, 0.7298], ["O", 0.4931, 0.8867, 0.6411], ["Ge", 0.3769, 0.1932, 0.456], ["Ge", 0.7035, 0.4423, 0.548], ["O", 0.0108, 0.5915, 0.5172], ["O", 0.8299, 0.1246, 0.5575], ["O", 0.3732, 0.6873, 0.3695], ["Ge", 0.8342, 0.2294, 0.3357], ["O", 0.3743, 0.064, 0.4885], ["Ge", 0.4853, 0.9184, 0.582], ["O", 0.8598, 0.9685, 0.8146], ["O", 0.9525, 0.779, 0.7993], ["O", 0.0889, 0.579, 0.2492], ["O", 0.7128, 0.5393, 0.784], ["O", 0.1292, 0.0051, 0.843], ["Ge", 0.3016, 0.2966, 0.3722], ["O", 0.8797, 0.3676, 0.2978], ["Ge", 0.5651, 0.2303, 0.7063], ["O", 0.9604, 0.287, 0.3798], ["Ge", 0.7957, 0.0543, 0.4403], ["O", 0.0798, 0.2864, 0.6346], ["O", 0.0059, 0.7167, 0.32], ["Zr", 0.2339, 0.4777, 0.6228], ["O", 0.0518, 0.7128, 0.4227], ["Ge", 0.9996, 0.9494, 0.8002], ["O", 0.6418, 0.6208, 0.4362], ["O", 0.5623, 0.2562, 0.6449], ["Ge", 0.1058, 0.4412, 0.387], ["O", 0.3448, 0.5551, 0.5658], ["O", 0.1073, 0.7994, 0.7229], ["O", 0.8816, 0.0059, 0.2169], ["Ge", 0.2147, 0.2875, 0.2643], ["O", 0.5344, 0.3326, 0.5597], ["O", 0.4508, 0.3605, 0.4708], ["Ge", 0.753, 0.1943, 0.5913], ["O", 0.7922, 0.593, 0.5789], ["Ge", 0.7629, 0.8572, 0.6749], ["O", 0.6617, 0.0856, 0.4504], ["O", 0.8593, 0.8194, 0.7134], ["O", 0.8162, 0.1029, 0.2943], ["O", 0.4361, 0.26, 0.7266], ["O", 0.2656, 0.7774, 0.479], ["Ge", 0.7523, 0.7253, 0.5743], ["Ge", 0.2399, 0.7747, 0.8737], ["Ge", 0.4133, 0.8372, 0.3413], ["O", 0.7929, 0.5245, 0.3851], ["O", 0.9447, 0.1755, 0.4661], ["O", 0.2094, 0.7718, 0.8117], ["Ge", 0.7558, 0.7842, 0.4168], ["O", 0.2521, 0.163, 0.413], ["O", 0.8767, 0.0192, 0.6525], ["O", 0.4717, 0.4291, 0.3773], ["O", 0.4245, 0.6367, 0.4694], ["O", 0.1243, 0.3647, 0.2868], ["Ge", 0.3011, 0.0525, 0.844], ["Ge", 0.003, 0.4781, 0.5596], ["O", 0.4324, 0.9572, 0.3846], ["O", 0.3145, 0.9487, 0.8876], ["O", 0.5999, 0.7175, 0.8003], ["O", 0.5379, 0.8358, 0.5428], ["Ge", 0.4754, 0.6641, 0.5288], ["O", 0.3701, 0.4202, 0.2451], ["O", 0.6362, 0.8544, 0.8818], ["O", 0.1141, 0.8934, 0.524], ["O", 0.0929, 0.1452, 0.5445], ["O", 0.082, 0.0574, 0.7512], ["Ge", 0.1222, 0.6675, 0.3033], ["O", 0.0978, 0.5406, 0.6104], ["H", 0.3968, 0.4005, 0.2149], ["H", 0.0421, 0.0986, 0.2218], ["H", 0.833, 0.9047, 0.2648], ["H", 0.5962, 0.009, 0.2227], ["H", 0.3209, 0.5117, 0.8847], ["H", 0.4434, 0.7722, 0.8863], ["H", 0.6815, 0.9348, 0.9012], ["H", 0.0731, 0.6166, 0.922]]}, "definitions": "The barrier for holes is the channel's valence edge less the insulator's, and that for electrons is the insulator's conduction edge less the channel's. By our own rule, the glass's valence edge passes over one filled level for every 20 anions, which in oxides usually puts it 0.2 to 0.7 eV under the highest, and with nitrogen can put it further. Its conduction edge passes over up to as many empty levels that are spread over fewer than ten atoms.", "run_times": ["r²SCAN and HSE06 on the channel in our DFT code, 2 runs (3 to 12 atoms): 24 to 45 s each on 16 vCPUs (AMD EPYC, Intel Xeon).", "melt, quench and vibrations of the glass with PET-MAD, 6 runs (114 atoms): 2,086 to 2,244 s each on 4 vCPUs (AMD EPYC).", "r²SCAN relaxation of the glass in our DFT code, 6 runs (114 atoms): 181 to 609 s each on 16 vCPUs (AMD EPYC, Intel Xeon).", "levels of the glass in our DFT code, once with HSE06 and twice with dielectric-dependent PBE0, 6 runs (114 atoms): 412 to 1,887 s each on 16 vCPUs (AMD EPYC, Intel Xeon).", "melt and quench of the film with PET-MAD, 16 runs (144 atoms): 1,118 to 3,330 s each on 4 vCPUs (AMD EPYC, Intel Xeon).", "relaxation of the sheet on the film with PET-MAD and D3, 16 runs (180 atoms): 287 to 1,591 s each on 4 vCPUs (AMD EPYC, Intel Xeon).", "r²SCAN+rVV10 relaxation of the stack in our DFT code, 16 runs (180 atoms): 99 to 253 s each on 16 vCPUs (AMD EPYC, Intel Xeon)."]}